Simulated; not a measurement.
{"formula": "C3H19NNa2O12P2", "space_group": "P-1", "property": "band gap", "method": {"name": "HSE06, without phonons or spin–orbit coupling, but for the values that name the coupling", "program": "dft"}, "notes": ["Coordinates of k are in the reciprocal axes of the conventional cell."], "structure": {"cell": {"a": 5.867, "b": 10.768, "c": 11.073, "alpha": 113.9, "beta": 93.5, "gamma": 91.96}, "sites": [["Na", "2i", 0.0993, 0.3347, 0.1264], ["Na", "2i", 0.3131, 0.1493, 0.8465], ["C", "2i", 0.2273, 0.7599, 0.5393], ["C", "2i", 0.2357, 0.6436, 0.5842], ["C", "2i", 0.4239, 0.6589, 0.692], ["P", "2i", 0.3986, 0.5067, 0.7324], ["P", "2i", 0.4167, 0.8157, 0.8442], ["O", "2i", 0.0758, 0.9777, 0.1468], ["O", "2i", 0.0824, 0.3268, 0.9041], ["O", "2i", 0.1751, 0.8351, 0.8875], ["O", "2i", 0.2212, 0.535, 0.8335], ["O", "2i", 0.2244, 0.9488, 0.3756], ["O", "2i", 0.3222, 0.3818, 0.6028], ["O", "2i", 0.3426, 0.1368, 0.6279], ["O", "2i", 0.3503, 0.3317, 0.3486], ["O", "2i", 0.3636, 0.5119, 0.2159], ["O", "2i", 0.378, 0.6849, 0.1004], ["O", "2i", 0.3931, 0.1854, 0.0603], ["O", "2i", 0.4758, 0.9343, 0.7956], ["N", "2i", 0.1202, 0.7069, 0.4012], ["H", "2i", -0.0118, 0.0518, 0.1389], ["H", "2i", 0.0464, 0.3343, 0.6042], ["H", "2i", 0.0857, 0.6812, 0.1078], ["H", "2i", 0.0694, 0.6273, 0.617], ["H", "2i", 0.1137, 0.9211, 0.056], ["H", "2i", 0.1141, 0.7861, 0.3714], ["H", "2i", 0.1315, 0.4044, 0.8847], ["H", "2i", 0.1262, 0.8415, 0.6012], ["H", "2i", 0.1657, 0.9575, 0.2952], ["H", "2i", 0.2149, 0.6315, 0.3356], ["H", "2i", 0.2628, 0.5506, 0.4978], ["H", "2i", 0.2781, 0.0744, 0.5391], ["H", "2i", 0.3478, 0.2272, 0.6252], ["H", "2i", 0.3812, 0.9186, 0.3615], ["H", "2i", 0.3576, 0.351, 0.4441], ["H", "2i", 0.358, 0.6359, 0.0037], ["H", "2i", 0.3977, 0.8037, 0.5403], ["H", "2i", 0.3866, 0.6134, 0.1348], ["H", "2i", 0.3562, 0.0447, 0.1918]], "relaxed_in": "r²SCAN+rVV10", "starting_structure": "a measured one from the Crystallography Open Database"}, "values": {"band_gap_eV": 6.24, "gap_type": "indirect", "valence_top_at": "zone-boundary point k = (0.5, 0, 0)", "conduction_bottom_at": "Γ", "least_direct_gap_eV": 6.28, "least_direct_gap_at": "Γ", "band_gap_with_spin_orbit_eV": 6.24}, "ground_state": {"method": "r²SCAN+rVV10", "program": "dft", "energy_above_hull_meV_per_atom": 73, "band_gap_eV": 5.07, "magnetic_order": "none"}, "notes_on_the_results": {"notes": ["Spin–orbit coupling doesn't change the gap in r²SCAN on this structure, and so is taken not to change HSE06's."], "on_the_method": {"known_error": "In our tests on 19 crystals other than halides to which it gave over 6 eV, HSE06 missed the measured gap, mostly an edge of absorption, by 0.65 eV on average, and was usually too narrow."}}, "run_times": {"this_property": ["HSE06 single point with band energies (78 atoms, 12 k-points, bands at 4 k-points): 34 s on 32 vCPUs (AMD EPYC).", "r²SCAN single point, 2 runs (78 atoms): 8 s (16 k-points) and 25 s (72 k-points) on 16 vCPUs (AMD EPYC).", "r²SCAN single point with band energies, 2 runs (78 atoms, 16 k-points): 15 s (bands at 15 k-points) and 40 s (bands at 81 k-points) on 16 vCPUs (AMD EPYC).", "r²SCAN+SOC single point with band energies (78 atoms, 16 k-points, with a search for the band edges over many further k-points): 39 s on 16 vCPUs (AMD EPYC).", "Together these used 52 vCPU-minutes.", "Of these, the runs added for a study of the band edges with spin–orbit coupling (methods run: r²SCAN, r²SCAN+SOC) used 34 vCPU-minutes.", "A calculation may also rest on runs that weren't added for it."]}}